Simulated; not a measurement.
{"formula": "SrGe2VO7", "space_group": "C2", "property": "orbital make-up of the electronic states", "method": {"name": "r²SCAN+U (U = 1 eV on V), with Löwdin's projections of the states", "program": "our DFT code", "known_error": "In our tests on eleven compounds of Cr to Ni, VASP's U, which acts on other orbitals than our DFT code's, gave the d states 1 to 9 points more of the valence edge, in one made the lowest empty state another band's, and moved the d states' centre up by up to 0.4 eV and the anion's p down by up to 0.6 in the five where those were compared, while another choice of orbitals often changes a share by 10 to 60% of itself."}, "notes": ["Our DFT code projects the states on free atoms' orbitals, made orthogonal by Löwdin's method, and our own script averages over energy, so counts and shares are approximate.", "A shell's centre is the mean energy of the middle 80% of its filled states, over all its element's atoms, and its marks are the means around their 10% and 90% points. Its count includes its share of the bonds, so a formally empty shell has one too.", "What a shell has below the lowest energy that is counted, as in the 2s bands of N, O and F, is left out, so its count can be short.", "Energies are from the valence-band top, and states are counted down to −12 eV, or −17 for Ge 4s. A shell may have gaps between its marks, so its centre is a mean and needn't be a level. Weight in a distant band can pull a mark far out, and the centre too.", "The U lowers the filled states of the shell that it acts on and raises the empty ones, so these figures depend on its size.", "The shares of the highest filled and the lowest empty state are means over any states that are degenerate with them. Those within 0.3 eV can differ, since a flatter band nearby can outweigh that state.", "The rest of the states lies in shells that aren't named, such as most elements' outer s, or in no orbital, as between the atoms. Most metals' empty p shells aren't projected on, so their neighbours' counts and shares take in part of that weight.", "The empty d shell of Sr is projected on for the shares, and not for the counts.", "The d shell of Sr is wide enough to take in part of the neighbours' states, so its weight in the filled states can be too high.", "The remaining notes are on the crystal's structure and ground state.", "r²SCAN+U can choose the wrong magnetic order, or give one to a crystal that really has none.", "A U can give moments to a compound with one d electron that really has none, as it does the metal SrVO₃, and VO₂, whose ions really pair."], "caution": "The crystal's structure or ground state is in some doubt; see the notes after the results.", "structure": {"cell": {"a": 6.956, "b": 8.47, "c": 4.741, "beta": 97.71}, "sites": [["Sr", "2a", 0, 0, 0], ["Ge", "4c", 0.2227, 0.2634, 0.4343], ["V", "2a", 0, 0.5861, 0], ["O", "2b", 0, 0.1712, 0.5], ["O", "4c", 0.1229, 0.7694, 0.2512], ["O", "4c", 0.1724, 0.4335, 0.2325], ["O", "4c", 0.195, 0.6127, 0.7823]], "relaxed_in": "r²SCAN+U (U = 1 eV on V)", "starting_structure": "a calculated one from the Alexandria database"}, "values": {"filled_shells": {"Ge 4s": {"electrons_per_atom": 0.5, "centre_eV": -8.05, "lower_mark_eV": -8.9, "upper_mark_eV": -6.1}, "Ge 4p": {"electrons_per_atom": 1.0, "centre_eV": -4.92, "lower_mark_eV": -6.2, "upper_mark_eV": -2.7}, "V 3d": {"electrons_per_atom": 2.9, "centre_eV": -3.18, "lower_mark_eV": -6.0, "upper_mark_eV": 0.0}, "O 2p": {"electrons_per_atom": 5.0, "centre_eV": -3.19, "lower_mark_eV": -6.2, "upper_mark_eV": -1.3}}, "shares_within_0.3_eV_of_the_valence_band_top_percent": {"V 3d": 62, "O 2p": 33, "Ge 4p": 1, "Ge 4s": 1, "the rest": 2}, "shares_within_0.3_eV_of_the_conduction_band_bottom_percent": {"V 3d": 74, "O 2p": 21, "Ge 4p": 1, "Sr 4d": 1, "Ge 4s": 1, "the rest": 2}, "shares_of_the_highest_filled_state_percent": {"V 3d": 61, "O 2p": 34, "Ge 4p": 1, "the rest": 2}, "shares_of_the_lowest_empty_state_percent": {"V 3d": 77, "O 2p": 16, "Ge 4p": 3, "the rest": 3}, "other_spins_edge_below_the_valence_band_top_eV": 0.98, "other_spins_edge_above_the_conduction_band_bottom_eV": 0.83, "top_and_bottom_have_opposite_spins": false}, "ground_state": {"method": "r²SCAN+U", "program": "our DFT code", "energy_above_hull_meV_per_atom": 76, "magnetic_order": "ferromagnetic"}, "notes_on_the_results": {"notes": ["The remaining notes are on the crystal's structure and ground state.", "The electrons with a U may settle in several states, and this is the lowest that a search found in this cell."]}, "run_times": {"this_property": ["Our DFT code, r²SCAN+U single point with density of states, 2 runs (11 atoms, 150 k-points, 1,452-point k-mesh for the density of states, spin-polarised): 76 to 78 s each on 16 vCPUs (AMD EPYC).", "Of these, the runs added for the analysis of the shells (methods run: r²SCAN+U) used 21 vCPU-minutes.", "Of these, the runs added for the analysis of the band edges (methods run: r²SCAN+U) used 20 vCPU-minutes.", "A calculation may also rest on runs that weren't added for it."]}}